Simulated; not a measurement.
{"formula": "ScZrRu2", "space_group": "Fm-3m", "property": "Mössbauer parameters", "of": {"nucleus": "99Ru"}, "method": {"name": "r²SCAN", "program": "dft", "known_error": "In our tests its isomer shifts missed 11 measured ones by 0.06 mm/s on average, of a range of 1.9."}, "notes": ["The parameters are for atoms at rest. Velocities are for the γ ray of 89.4 keV.", "The isomer shift is against Ru metal, from the density at the nucleus by a straight line that is fitted to the measured shifts of 11 sites. Four of those are complex ions, which we calculated in salts of our own choice."], "values": {"sites": {"Ru": {"isomer_shift_mm_per_s": -0.08, "quadrupole_coupling_mm_per_s": 0}}}, "structure": {"cell": {"a": 6.447}, "sites": [["Sc", "4a", 0, 0, 0], ["Zr", "4b", 0.5, 0.5, 0.5], ["Ru", "8c", 0.25, 0.25, 0.25]], "relaxed_in": "r²SCAN", "starting_structure": "a calculated one from the Materials Project"}, "ground_state": {"method": "r²SCAN", "program": "dft", "energy_above_hull_meV_per_atom": 0, "magnetic_order": "none"}, "notes_on_the_results": {"notes": ["By Löwdin's projections, Ru's d orbitals hold 7.52 electrons. These counts move charge from anions to cations, so they compare only between sites with like neighbours, and to about 0.03 electron."]}, "run_times": {"this_property": ["r²SCAN single point with electric field gradients, 2 runs (4 atoms): 17 s (18×18×18 k-mesh) and 33 s (25×25×25 k-mesh) on 4 vCPUs (Intel Xeon).", "r²SCAN single point (4 atoms, 15×15×15 k-mesh): 10 s on 4 vCPUs (AMD EPYC).", "Together these used 4.0 vCPU-minutes."]}}